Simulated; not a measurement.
{"material": "amorphous SiO₂/largely crystalline HfO₂ with an oxide layer of Ba, at 3.6×10¹⁴ cations/cm²", "family": "thinner and thicker dipole layers between amorphous silica and largely crystalline hafnia", "design": {"dopant": "Ba", "codopant": null, "share": 50, "cations": 4}, "added_cations_1e14_per_cm2": {"Ba": 3.63}, "method": "Learned potentials made this structure. NEP89 quenched the two films, and PET-MAD relaxed them, and then, with every mass set to 25 u, melted the middle of the stack at 5000 K, held it at 3200 K for 4.5 ps, cooled it to 1400 K in 9 ps and then to 100 K, and relaxed it. r²SCAN at 500 eV (PAW, Γ point, dipole correction) then relaxed it for up to 12 steps, towards 0.12 eV/Å. Atoms tagged 0 stayed where the potentials put them, and those tagged 2 moved as one body. The undoped stacks' and crystalline oxides' values were calculated beforehand in the DFT code, with the same PAW files. A threshold shift is the vacuum step of a blank, which is the same stack with a layer of HfO₂, less this stack's. The blank's layer has as many cations as this one. What HSE06 adds to the blank is taken from a blank with eight. No cell was tested for whether bonds still join the silica to the hafnia.", "check_against_measurements": "At this dose the method failed its check. With La, Al and Y, mean shifts from the blank were 0.165 V off, where predicting no shift gives 0.166, though the three came out in the measured order. From the stack with no layer, which wasn't the check's zero, they were 0.05 V off. The measured values were interpolated or scaled from other doses, and the other elements and quantities are unchecked at this one. No measured shift was compared for Ba.", "limits": "There is no silicon channel, gate metal or fixed charge, and the layer was put at the interface by hand. The potentials have no explicit long-range electrostatics. PET-MAD's energies favour large dipoles more than r²SCAN's do, so it probably exaggerates differences between layers. The slab's free faces can set its gap. The melt's height is fixed by an assumed volume for each oxide, which the added thickness mostly repeats.", "note": "This is one small glass. Its step scatters from glass to glass by 0.6 to 1.2 V, depending on the layer, so only the mean of many is a prediction. A state's shares are as the DFT code divides it among the atoms, and another division would give other shares.", "zero_of_the_shifts": "The blank only adds HfO₂ to HfO₂, which should shift nothing, yet its vacuum step lies 0.21 ± 0.05 V from that of the stack with no layer, for an unknown cause. So the zero of these shifts is unsure by about that much, and those from the blank were mostly more negative than the measured ones.", "threshold_shift_of_all_cells_V": {"mean": -0.871, "standard_error": 0.087, "cells": 127, "mean_from_the_stack_with_no_layer": -0.658}, "r2SCAN": {"vacuum_step_hafnia_less_silica_eV": -1.042, "slab_gap_eV": 4.067, "highest_filled_state_shares": {"O": 0.94, "Si": 0.04, "Hf": 0.0, "Ba": 0.01}, "lowest_empty_state_shares": {"O": 0.4, "Si": 0.0, "Hf": 0.6, "Ba": 0.0}, "threshold_shift_V": -0.5, "largest_force_left_eV_per_angstrom": 0.098, "dopants": {"Ba": {"effective_coordination_number": 5.58, "oxygen_bond_angstrom": 2.687, "share_of_its_oxygens_on_Si": 0.62, "share_of_its_oxygens_on_Hf": 0.48}}, "Si_O_Si_bridges": 45, "oxygens_on_one_Si": 6, "O_O_bonds": 0}, "structure_from_the_learned_potentials": {"cell_angstrom": [10.5, 10.5, 28.0], "elements": "O Si Si Si O O O Si O O O O O O O Si O O Si Si O O Si O O Si O O Si O Si O Si O Si O O O Si O O O O O Si Si O O O Si O O O O Si O O Si O O O O O Si O Si O Si Si Si O O O O O Hf O Hf O O Hf Hf Hf Hf Hf O O O Hf O O O O Hf O Hf O O O O O O O O O O O O O Hf O Hf Hf O Hf Hf O O O O Hf Hf O O O Hf O O Hf O Hf Hf Hf O O O Hf O O O O Hf O O O Ba Ba O Ba Ba O O", "tags": "11101010011010101100010010001110100001111110111101101010100001010011101011112111111121212122222122121222122212212221111121112221112222112212212111111111", "positions_angstrom": [[9.137, 8.467, 12.605], [7.554, 8.93, 12.593], [10.39, 9.15, 11.754], [6.634, 8.382, 7.27], [4.6, 4.095, 14.279], [3.826, 2.789, 8.585], [7.565, 10.337, 13.359], [9.465, 2.589, 8.038], [0.504, 2.255, 7.574], [3.846, 8.392, 13.171], [0.165, 8.406, 10.373], [0.215, 10.23, 7.531], [6.957, 9.148, 11.145], [9.564, 5.928, 5.85], [2.867, 2.268, 13.56], [0.152, 10.073, 5.896], [1.726, 4.419, 12.306], [7.18, 4.981, 11.41], [8.408, 1.641, 5.601], [4.251, 2.934, 7.045], [5.741, 6.997, 7.272], [0.659, 2.178, 11.921], [5.97, 5.375, 7.193], [7.142, 5.053, 6.129], [5.838, 6.896, 10.109], [5.689, 0.572, 5.863], [8.088, 7.968, 6.727], [10.138, 7.206, 8.161], [10.476, 1.402, 10.668], [2.308, 6.826, 11.636], [6.191, 5.255, 10.223], [8.391, 1.663, 7.236], [3.573, 3.667, 9.907], [6.766, 9.087, 8.712], [2.854, 0.858, 5.909], [1.548, 0.157, 5.236], [4.211, 0.313, 5.193], [1.201, 0.848, 9.754], [9.926, 7.115, 9.731], [2.965, 5.728, 17.224], [4.775, 4.496, 10.53], [6.545, 7.875, 13.336], [2.338, 4.748, 9.792], [4.683, 4.481, 6.746], [6.936, 8.058, 9.965], [2.309, 7.763, 12.971], [4.868, 7.203, 15.31], [9.478, 2.23, 9.672], [3.076, 2.492, 5.984], [4.458, 2.528, 14.223], [0.112, 5.841, 10.493], [6.43, 4.784, 8.628], [8.349, 7.256, 9.975], [9.149, 4.119, 7.641], [5.175, 8.268, 14.178], [2.651, 0.53, 7.519], [1.268, 9.084, 12.641], [9.586, 7.378, 6.627], [9.504, 0.503, 5.202], [8.792, 3.213, 5.202], [6.974, 1.133, 5.012], [3.133, 2.551, 11.003], [6.045, 9.573, 6.357], [2.118, 2.813, 12.204], [5.433, 1.809, 6.9], [8.686, 4.574, 6.147], [7.524, 1.24, 15.394], [6.482, 0.616, 14.331], [1.608, 5.492, 11.034], [1.196, 0.878, 8.153], [5.649, 1.7, 13.42], [10.424, 8.464, 5.73], [8.201, 2.79, 19.245], [2.77, 3.027, 17.284], [9.963, 2.833, 17.274], [8.245, 6.813, 17.293], [9.999, 1.447, 21.173], [2.994, 4.276, 18.856], [4.746, 5.397, 18.961], [8.307, 5.352, 18.896], [4.766, 1.614, 17.691], [10.038, 4.228, 18.797], [10.032, 9.351, 18.913], [6.377, 9.388, 18.878], [6.499, 5.226, 22.561], [1.196, 2.867, 19.338], [4.751, 9.178, 22.926], [4.678, 2.867, 19.293], [4.751, 7.81, 21.455], [1.775, 7.152, 14.322], [2.995, 3.975, 20.975], [6.499, 6.694, 21.167], [10.003, 3.975, 20.978], [9.999, 5.224, 22.564], [2.997, 1.446, 21.17], [8.092, 1.842, 17.347], [4.746, 3.929, 22.926], [1.252, 9.174, 22.927], [8.236, 8.3, 19.297], [9.998, 6.694, 21.171], [3.041, 0.495, 17.408], [1.251, 3.928, 22.938], [1.248, 1.117, 22.988], [8.249, 1.121, 22.987], [10.153, 8.129, 17.33], [8.246, 6.372, 22.985], [6.506, 3.973, 20.978], [4.75, 1.119, 22.98], [6.48, 5.672, 17.168], [4.75, 2.56, 21.454], [6.507, 9.223, 20.972], [1.233, 1.622, 17.567], [1.248, 7.809, 21.452], [1.248, 6.371, 22.985], [8.25, 7.811, 21.453], [1.296, 6.838, 17.757], [4.749, 8.062, 19.224], [10.27, 5.586, 17.198], [6.531, 0.533, 17.736], [1.279, 8.086, 19.364], [9.999, 10.471, 22.558], [2.976, 9.533, 18.862], [1.151, 0.104, 18.952], [4.678, 0.093, 19.19], [3.001, 6.695, 21.171], [6.502, 10.475, 22.557], [10.001, 9.224, 20.971], [6.384, 3.028, 17.285], [6.508, 4.334, 18.806], [8.373, 6.912, 15.417], [1.248, 2.562, 21.462], [8.251, 2.564, 21.46], [2.998, 10.471, 22.557], [8.254, 3.929, 22.936], [0.724, 0.765, 15.876], [1.295, 5.408, 19.195], [2.998, 5.224, 22.562], [6.503, 1.446, 21.167], [9.098, 0.177, 17.826], [4.751, 6.371, 22.988], [8.253, 9.178, 22.928], [4.806, 6.881, 17.429], [2.998, 9.223, 20.97], [2.931, 8.254, 17.298], [4.48, 1.684, 15.598], [9.456, 9.501, 15.271], [6.967, 5.183, 13.975], [5.484, 9.812, 14.706], [2.73, 10.156, 15.075], [2.118, 4.7, 15.063], [9.819, 0.131, 11.431], [6.534, 8.18, 17.32]]}, "structure_after_r2SCAN": {"cell_angstrom": [10.5, 10.5, 28.0], "elements": "O Si Si Si O O O Si O O O O O O O Si O O Si Si O O Si O O Si O O Si O Si O Si O Si O O O Si O O O O O Si Si O O O Si O O O O Si O O Si O O O O O Si O Si O Si Si Si O O O O O Hf O Hf O O Hf Hf Hf Hf Hf O O O Hf O O O O Hf O Hf O O O O O O O O O O O O O Hf O Hf Hf O Hf Hf O O O O Hf Hf O O O Hf O O Hf O Hf Hf Hf O O O Hf O O O O Hf O O O Ba Ba O Ba Ba O O", "tags": "11101010011010101100010010001110100001111110111101101010100001010011101011112111111121212122222122121222122212212221111121112221112222112212212111111111", "positions_angstrom": [[8.779, 8.659, 12.744], [7.179, 9.079, 12.675], [10.035, 9.24, 11.822], [6.634, 8.382, 7.27], [4.25, 4.331, 14.359], [3.826, 2.789, 8.585], [7.117, 10.53, 13.376], [9.465, 2.589, 8.038], [0.504, 2.255, 7.574], [3.437, 8.654, 13.244], [-0.165, 8.457, 10.467], [0.215, 10.23, 7.531], [6.777, 9.13, 11.148], [9.564, 5.928, 5.85], [2.586, 2.446, 13.587], [0.152, 10.073, 5.896], [1.566, 4.536, 12.259], [7.055, 5.096, 11.479], [8.408, 1.641, 5.601], [4.251, 2.934, 7.045], [5.741, 6.997, 7.272], [0.517, 2.235, 11.893], [5.97, 5.375, 7.193], [7.142, 5.053, 6.129], [5.698, 6.901, 10.075], [5.689, 0.572, 5.863], [8.088, 7.968, 6.727], [10.138, 7.206, 8.161], [10.368, 1.424, 10.653], [2.115, 6.983, 11.637], [6.127, 5.278, 10.223], [8.391, 1.663, 7.236], [3.507, 3.703, 9.892], [6.766, 9.087, 8.712], [2.854, 0.858, 5.909], [1.548, 0.157, 5.236], [4.211, 0.313, 5.193], [1.1, 0.834, 9.759], [9.789, 7.135, 9.718], [2.282, 6.089, 17.33], [4.748, 4.459, 10.516], [6.077, 8.105, 13.406], [2.334, 4.866, 9.79], [4.683, 4.481, 6.746], [6.823, 8.044, 9.964], [1.972, 7.915, 12.984], [4.327, 7.515, 15.428], [9.417, 2.28, 9.651], [3.076, 2.492, 5.984], [4.093, 2.764, 14.332], [0.026, 5.881, 10.442], [6.43, 4.784, 8.628], [8.197, 7.178, 9.896], [9.149, 4.119, 7.641], [4.726, 8.524, 14.275], [2.651, 0.53, 7.519], [0.917, 9.206, 12.685], [9.586, 7.378, 6.627], [9.504, 0.503, 5.202], [8.792, 3.213, 5.202], [6.974, 1.133, 5.012], [2.973, 2.638, 10.997], [6.045, 9.573, 6.357], [1.938, 2.938, 12.177], [5.433, 1.809, 6.9], [8.686, 4.574, 6.147], [7.053, 1.428, 15.514], [6.075, 0.812, 14.394], [1.526, 5.608, 10.998], [1.196, 0.878, 8.153], [5.279, 1.943, 13.538], [10.424, 8.464, 5.73], [7.546, 3.203, 19.368], [2.164, 3.381, 17.418], [9.309, 3.258, 17.378], [7.573, 7.225, 17.434], [9.306, 1.892, 21.306], [2.32, 4.667, 18.976], [4.072, 5.801, 19.072], [7.618, 5.774, 19.073], [4.133, 1.997, 17.838], [9.35, 4.632, 18.931], [9.391, 9.76, 19.035], [5.686, 9.772, 19.025], [5.806, 5.671, 22.695], [0.524, 3.278, 19.447], [4.058, 9.623, 23.06], [4.022, 3.281, 19.42], [4.058, 8.255, 21.589], [1.405, 7.225, 14.279], [2.302, 4.421, 21.109], [5.806, 7.139, 21.3], [9.31, 4.42, 21.112], [9.306, 5.67, 22.698], [2.304, 1.892, 21.304], [7.472, 2.231, 17.473], [4.053, 4.374, 23.06], [0.559, 9.62, 23.061], [7.566, 8.755, 19.403], [9.305, 7.14, 21.305], [2.411, 0.868, 17.52], [0.558, 4.373, 23.072], [0.556, 1.562, 23.122], [7.556, 1.566, 23.12], [9.52, 8.557, 17.441], [7.553, 6.818, 23.119], [5.813, 4.418, 21.112], [4.057, 1.564, 23.114], [5.834, 6.06, 17.307], [4.057, 3.005, 21.588], [5.814, 9.668, 21.106], [0.589, 2.0, 17.666], [0.556, 8.254, 21.586], [0.555, 6.816, 23.119], [7.557, 8.257, 21.587], [0.618, 7.21, 17.874], [4.04, 8.468, 19.356], [9.526, 6.017, 17.375], [5.953, 0.944, 17.966], [0.606, 8.487, 19.481], [9.306, 10.917, 22.692], [2.313, 9.917, 18.973], [0.518, 0.503, 19.07], [4.01, 0.498, 19.316], [2.308, 7.14, 21.304], [5.809, 10.92, 22.691], [9.308, 9.669, 21.105], [5.758, 3.41, 17.39], [5.845, 4.729, 18.927], [7.742, 7.353, 15.561], [0.556, 3.007, 21.596], [7.558, 3.009, 21.593], [2.306, 10.916, 22.691], [7.562, 4.374, 23.07], [0.23, 1.22, 15.901], [0.619, 5.809, 19.315], [2.305, 5.669, 22.696], [5.81, 1.891, 21.301], [8.605, 0.638, 17.892], [4.058, 6.817, 23.122], [7.56, 9.623, 23.062], [4.14, 7.257, 17.55], [2.306, 9.668, 21.104], [2.258, 8.632, 17.389], [3.982, 1.97, 15.728], [8.976, 9.944, 15.386], [6.588, 5.468, 14.021], [5.044, 10.066, 14.787], [2.243, 10.457, 15.184], [1.761, 4.904, 15.112], [9.58, 0.235, 11.416], [5.82, 8.578, 17.461]]}, "run_times": ["melt and quench of 2 cells with the learned potential PET-MAD, 64 runs (152 atoms): 2,449 to 5,325 s each on 4 vCPUs (AMD EPYC, Intel Xeon).", "r²SCAN relaxation, 127 runs (152 atoms): 85 to 1,193 s each on 16 vCPUs (AMD EPYC, Intel Xeon).", "HSE06 single point, 4 runs (152 atoms): 328 to 542 s each on 16 vCPUs (AMD EPYC)."]}